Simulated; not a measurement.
{"material": "amorphous HfO₂", "defect": "W in place of Hf", "method": "These results are calculated by density functional theory, in the hybrid HSE06 unless a key names another functional. The film is modelled by 6 periodic cells, with no surface, which were chosen from 12 for a low energy and a wide gap. First the learned potential PET-MAD-S 1.6 quenched them from the melt at about 70 K/ps, with springs to keep hot anions from pairing. r²SCAN then aged each by keeping whichever of over 100 local disturbances lowered it, and r²SCAN+rVV10 relaxed it to zero stress. Plain r²SCAN then relaxed its atoms once more. Each site is a random Hf atom of a cell. The film only relaxes about the defect, and isn't melted or annealed with it, so an impurity that was there during growth may be bonded otherwise. Our plane-wave PAW DFT code relaxed each charge at fixed volume and spin, first in r²SCAN (500 eV) from distorted starts and from the neighbouring charges' structures, and then in HSE06 (450 eV) from the best of those, at Γ. Spin–orbit coupling and zero-point motion are left out. Charged cells have Kumagai and Oba's correction, and vertical levels that of Gake et al., both in our own code, with the film's dielectric constants from perturbation theory in r²SCAN, at Γ in one to three of its cells.", "known_error": "In our tests, mostly on vacancies, H and main-group guests in oxides and nitrides, a site's thermodynamic level in HSE06 moved by 0.05 eV in VASP at the same structures (root mean square), by 0.2 in a cell four times as large, and by 0.2 with 60% more starts, which moved a mean of six sites by 0.1. Most hardly moved, and a few by 1 eV or more. Those starts moved HSE06's vertical levels by 0.4 eV, and formation energies in both HSE06 and r²SCAN by 0.2, apart from two sites in Si₃N₄. Where we compared them, HSE06's gaps of such cells lay from about 1.5 eV under measured ones (SiO₂ and AlN) to about 1 over (Nb₂O₅), so whether a level near an edge is in a real film's gap isn't settled.", "check_against_measurements": "In HSE06, eleven vertical levels in amorphous oxides were 0.9 eV from measured absorption, photoemission and detrapping energies (root mean square), which misses our bar of 0.6, though an absorption also has the attraction that these leave out. The error in a change was 1.2 eV, against 2.1 for predicting none. HSE06's thermodynamic levels in two silicate glasses failed against redox potentials in melts: under 80% of pairs were in order, and changes were worse than predicting none. A melt compensates each charge and these cells don't, and the errors follow the defect's charge, by about 1 eV for each unit.", "definitions": "A level is the Fermi level at which two relaxed charges are equal in energy, whatever barrier lies between them. A vertical level keeps the atoms of its first charge, and has no attraction between electron and hole. Each method's edges are its own highest filled and lowest empty levels of the same cell with nothing added. They can be tail states, and they and the film's own traps can lie on the miscoordinated atoms that a fast quench leaves. U is the level at which a charge gains an electron less that at which it loses one. It is given only at sites where every carrier is on or beside the defect, and the spin on the W changes in both steps with no bond between anions made or broken, so its mean needn't be the difference of the mean levels. A carrier counts as spread if under about half of it lies in a sphere of 15 atoms' volume. So small a cell can't hold a shallow, hydrogen-like state. A state with no unpaired electron is spin-restricted. Each method has its own state of each charge, which is the lowest that it found, except that one with a spread carrier has to be 0.7 eV lower to count, and one with a carrier trapped elsewhere 0.5 eV. Charges that weren't tried can be lower, as the film itself can trap further carriers. A bond is any contact within 0.45 Å of the covalent radii's sum that no third atom bridges at over 80°. Formation energies have the Fermi level at the method's own valence edge, and exchange atoms with bcc W and hcp Hf. They leave out what the glass itself gained, where undoing the defect shows a gain. If the W held all the change, its formal valence would be the charge plus 4.", "charges_tried": ["+2", "+1", "0", "−1"], "sites": 6, "levels": [{"charges": "+2/+1", "above_valence_edge_in_hse06_ev": {"mean": 2.93, "standard_deviation": 0.2, "sites": 6}, "below_conduction_edge_in_hse06_ev": {"mean": 2.68, "standard_deviation": 0.21, "sites": 6}, "above_valence_edge_by_site_in_hse06_ev": [3.13, 2.85, 2.72, 2.71, 3.09, 3.11], "above_valence_edge_in_r2scan_ev": {"mean": 2.32, "standard_deviation": 0.19, "sites": 6}}, {"charges": "+1/0", "above_valence_edge_in_hse06_ev": {"mean": 3.61, "standard_deviation": 0.21, "sites": 6}, "below_conduction_edge_in_hse06_ev": {"mean": 2.0, "standard_deviation": 0.21, "sites": 6}, "above_valence_edge_by_site_in_hse06_ev": [3.96, 3.36, 3.45, 3.56, 3.67, 3.68], "above_valence_edge_in_r2scan_ev": {"mean": 2.92, "standard_deviation": 0.19, "sites": 6}}, {"charges": "0/−1", "above_valence_edge_in_hse06_ev": {"mean": 4.47, "standard_deviation": 0.26, "sites": 6}, "below_conduction_edge_in_hse06_ev": {"mean": 1.15, "standard_deviation": 0.24, "sites": 6}, "above_valence_edge_by_site_in_hse06_ev": [4.85, 4.15, 4.32, 4.54, 4.67, 4.3], "above_valence_edge_in_r2scan_ev": {"mean": 3.66, "standard_deviation": 0.22, "sites": 6}}], "vertical_levels": [{"from_charge": "+2", "to_charge": "+1", "above_valence_edge_in_hse06_ev": {"mean": 3.93, "standard_deviation": 0.26, "sites": 6}, "below_conduction_edge_in_hse06_ev": {"mean": 1.68, "standard_deviation": 0.28, "sites": 6}, "above_valence_edge_by_site_in_hse06_ev": [4.22, 3.9, 3.65, 3.62, 4.05, 4.17]}, {"from_charge": "+1", "to_charge": "+2", "above_valence_edge_in_hse06_ev": {"mean": 1.9, "standard_deviation": 0.17, "sites": 6}, "below_conduction_edge_in_hse06_ev": {"mean": 3.71, "standard_deviation": 0.15, "sites": 6}, "above_valence_edge_by_site_in_hse06_ev": [1.95, 1.7, 1.8, 1.79, 2.13, 2.07]}, {"from_charge": "+1", "to_charge": "0", "above_valence_edge_in_hse06_ev": {"mean": 4.72, "standard_deviation": 0.26, "sites": 6}, "below_conduction_edge_in_hse06_ev": {"mean": 0.89, "standard_deviation": 0.26, "sites": 6}, "above_valence_edge_by_site_in_hse06_ev": [5.21, 4.48, 4.57, 4.58, 4.72, 4.78]}, {"from_charge": "0", "to_charge": "+1", "above_valence_edge_in_hse06_ev": {"mean": 2.51, "standard_deviation": 0.26, "sites": 6}, "below_conduction_edge_in_hse06_ev": {"mean": 3.11, "standard_deviation": 0.21, "sites": 6}, "above_valence_edge_by_site_in_hse06_ev": [2.89, 2.12, 2.48, 2.38, 2.59, 2.57]}, {"from_charge": "0", "to_charge": "−1", "above_valence_edge_in_hse06_ev": {"mean": 5.43, "standard_deviation": 0.32, "sites": 3}, "below_conduction_edge_in_hse06_ev": {"mean": 0.17, "standard_deviation": 0.16, "sites": 3}, "above_valence_edge_by_site_in_hse06_ev": [null, 5.14, 5.78, null, null, 5.38], "notes_on_hse06": ["At 3 of the 6 sites there is no value, as a carrier lay away from the defect, the orbital nearest the gap wasn't the defect's, the changed state wasn't found on it, or a calculation failed. The mean leaves such sites out.", "At 1 of the 6 sites it lies within the conduction band."]}, {"from_charge": "−1", "to_charge": "0", "above_valence_edge_in_hse06_ev": {"mean": 3.13, "standard_deviation": 0.23, "sites": 6}, "below_conduction_edge_in_hse06_ev": {"mean": 2.49, "standard_deviation": 0.29, "sites": 6}, "above_valence_edge_by_site_in_hse06_ev": [3.54, 3.12, 2.91, 3.15, 2.94, 3.11]}], "u_by_charge_in_hse06_ev": {"+1": {"mean": 0.68, "standard_deviation": 0.15, "sites": 6}, "0": {"mean": 0.86, "standard_deviation": 0.14, "sites": 6}}, "states_in_hse06": [{"charge": "+2", "sites_where_it_is_the_lowest_of_the_charges_tried_somewhere_in_the_gap": 6, "sites_by_unpaired_electrons": {"0": 6}, "bonds_of_the_added_W": {"O": {"mean_number": 7.0, "mean_length_angstrom": 2.01}}, "formation_energy_in_r2scan_ev": {"mean": 1.13, "standard_deviation": 0.5, "sites": 6}}, {"charge": "+1", "sites_by_where_its_carriers_lie": {"on or beside the defect": 6}, "sites_where_it_is_the_lowest_of_the_charges_tried_somewhere_in_the_gap": 6, "sites_by_unpaired_electrons": {"1": 6}, "sites_by_element_with_most_spin": {"W": 6}, "spin_on_the_added_W_where_the_state_has_unpaired_electrons": {"mean": 0.73, "standard_deviation": 0.02, "sites": 6}, "bonds_of_the_added_W": {"O": {"mean_number": 7.0, "mean_length_angstrom": 2.05}}, "formation_energy_in_r2scan_ev": {"mean": 3.45, "standard_deviation": 0.38, "sites": 6}}, {"charge": "0", "sites_by_where_its_carriers_lie": {"on or beside the defect": 6}, "sites_where_it_is_the_lowest_of_the_charges_tried_somewhere_in_the_gap": 6, "sites_by_unpaired_electrons": {"2": 6}, "sites_by_element_with_most_spin": {"W": 6}, "spin_on_the_added_W_where_the_state_has_unpaired_electrons": {"mean": 1.47, "standard_deviation": 0.03, "sites": 6}, "bonds_of_the_added_W": {"O": {"mean_number": 6.5, "mean_length_angstrom": 2.08}}, "formation_energy_in_r2scan_ev": {"mean": 6.37, "standard_deviation": 0.34, "sites": 6}}, {"charge": "−1", "sites_by_where_its_carriers_lie": {"on or beside the defect": 6}, "sites_where_it_is_the_lowest_of_the_charges_tried_somewhere_in_the_gap": 6, "sites_by_unpaired_electrons": {"1": 4, "3": 2}, "sites_by_element_with_most_spin": {"W": 6}, "spin_on_the_added_W_where_the_state_has_unpaired_electrons": {"mean": 1.24, "standard_deviation": 0.71, "sites": 6}, "bonds_of_the_added_W": {"O": {"mean_number": 6.2, "mean_length_angstrom": 2.11}}, "formation_energy_in_r2scan_ev": {"mean": 10.03, "standard_deviation": 0.43, "sites": 6}}], "film": {"cells": 6, "atoms_in_a_cell": {"Hf": 36, "O": 72}, "atoms_of_all_its_cells_by_number_of_bonds_in_r2scan": {"Hf": {"5": 4, "6": 77, "7": 113, "8": 20, "9": 2}, "O": {"2": 9, "3": 265, "4": 152, "5": 6}}, "density_in_r2scan_rvv10_g_per_cm3": 9.64, "static_dielectric_constant_in_r2scan": 19.14, "electronic_dielectric_constant_in_r2scan": 4.52, "gap_in_hse06_ev": 5.62, "gap_in_r2scan_ev": 4.49, "cells_found_to_trap_one_hole_stably_with_nothing_added_in_hse06": "6 of 6", "level_of_that_hole_above_valence_edge_in_hse06_ev": {"mean": 1.0, "standard_deviation": 0.14, "sites": 6}, "cells_found_to_trap_one_electron_stably_with_nothing_added_in_hse06": "5 of 5", "level_of_that_electron_above_valence_edge_in_hse06_ev": {"mean": 5.04, "standard_deviation": 0.13, "sites": 5}}, "run_times": ["a batch of r²SCAN relaxations in our DFT code, 97 runs (108 atoms): 16 to 862 s each on 16 vCPUs (AMD EPYC).", "a batch of HSE06 relaxations in our DFT code, 36 runs (108 atoms): 51 to 916 s each on 16 vCPUs (AMD EPYC).", "a batch of HSE06 single points in our DFT code, 6 runs (108 atoms): 481 to 898 s each on 16 vCPUs (AMD EPYC)."]}